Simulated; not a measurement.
{"material": "amorphous Mg₀.₈Ga₀.₂O₁.₁ on monolayer WSe₂", "family": "amorphous insulators on monolayer channels", "design": {"channel": "WSe2", "host": "Mg", "guest": "Ga", "share": 0.2, "nitrogen": 0}, "what": "one periodic stack of amorphous Mg₀.₈Ga₀.₂O₁.₁ and monolayer WSe₂, with two interfaces", "formula": "Ga14Mg56W12H8O81Se24", "method": "A stack is periodic, with one perfect trigonal prismatic sheet of 12 formula units between the two faces of a film of the insulator. The film was melted and quenched alone by the learned potential PET-MAD, with every mass set to 25 u, and four hydrogens on each face, which extra anions balance (two H₂O in an oxide). Restraints kept it within 21 Å, the anions apart, and each hydrogen on an anion near its face. That potential, with D3's dispersion, laid the sheet on the film and set the stack's height. Then r²SCAN+rVV10 relaxed its atoms for up to about eight steps at Γ, and r²SCAN at one other k-point lined up the sheet and the film's middle by the potentials at their atoms. The insulator's edges are medians over 6 cells of the glass alone, which PET-MAD quenched and r²SCAN relaxed. They are from PBE0 with 1/ε∞ of exact exchange, in one snapshot of PET-MAD's zero-point and 300 K vibrations. The sheet is cut from the 2H crystal, as r²SCAN+rVV10 relaxes that. Its edges are the free sheet's in HSE06, each moved as spin–orbit coupling moves r²SCAN's. The code is our DFT code, but for the crystal, the spin–orbit shifts and the glass's ε∞, which are VASP's.", "check_against_measurements": {"summary": "This method failed its check, against 20 barriers for holes by photoemission on MoS₂ and WS₂ of one or more layers. A change of insulator was 1.31 eV off (root mean square), where 0.5 was allowed and predicting no change gives 1.28. The values were 1.0 eV off, and the worst, one each of TiO₂ and ZnO, 2.5 eV. Three changes of channel on silica were 0.95 eV off, against 0.57. Six conduction edges by internal photoemission were from 0.4 eV too low to 1.4 eV too high. These figures are from before hydrogen was tethered to the anions in the melt. The channel's gap, which the barrier for electrons subtracts, is unchecked, as are the density, the permittivity and the bonds.", "properties": {}}, "caveats": ["The barriers rest on the dipoles of the film's faces, which the potential and the assumed amount of hydrogen set, and the standard errors leave that out. The potential feels no long-range field, and nothing keeps a film unpolarised. So a stack's barriers are for the film's middle, between faces whose own can differ by 2 eV. An insulator that is grown on a sheet may meet it quite differently, and its screening of the sheet's gap isn't included.", "A stack has a gap if r²SCAN gives it over 0.3 eV at its one k-point. The others are averaged in, and the mean is unsound if they are the majority.", "By our own rule, a cell is partly crystallised if its cations' strongest Bragg peak is over half a perfect crystal's. Glassy ones have 0.15 to 0.4 of it, and some lie between.", "The hybrid's gaps of these glasses can miss those of real films by about 2 eV either way. Silica's is 9.9 eV against a measured 8.9 (Afanas'ev and Stesmans, 2000).", "The quick quench leaves defects in some films, such as molecules of water, or silicon with under four anions."], "this_stack": {"electron_barrier_ev": 1.563, "hole_barrier_ev": 2.012, "r2scan_gap_at_one_k_point_ev": 2.209}, "mean_of_all_stacks": {"electron_barrier_ev": 1.534, "hole_barrier_ev": 2.04, "percent_with_a_gap": 100.0}, "partly_crystallised": false, "strongest_bragg_peak_of_the_cations": 0.235, "closest_pair_across_without_hydrogen": {"atoms": "Se–O", "angstrom": 3.21}, "hydrogens_on_no_anion": 0, "oxygens_with_two_or_more_hydrogens": 0, "quench_ps": 15.3, "structure_from_learned_potential": {"lattice_angstrom": [[11.424, 0.0, 0.0], [-5.712, 9.894, 0.0], [0.0, 0.0, 26.038]], "sites_fractional": [["W", 0.1617, 0.6542, 0.0618], ["Se", 0.8285, 0.3199, 0.9982], ["Se", 0.8278, 0.3207, 0.1263], ["W", 0.3289, 0.9874, 0.0613], ["Se", 0.9952, 0.6524, 0.9973], ["Se", 0.9958, 0.655, 0.1254], ["W", 0.1612, 0.1527, 0.0622], ["Se", 0.8282, 0.8203, 0.9975], ["Se", 0.8314, 0.8213, 0.1241], ["W", 0.3288, 0.4874, 0.0632], ["Se", 0.9957, 0.1545, 0.9981], ["Se", 0.9947, 0.1525, 0.1261], ["W", 0.496, 0.8214, 0.0617], ["Se", 0.1603, 0.4843, 0.9999], ["Se", 0.1609, 0.4874, 0.1261], ["W", 0.4975, 0.3206, 0.063], ["Se", 0.1629, 0.9882, 0.9969], ["Se", 0.1618, 0.986, 0.1254], ["W", 0.6629, 0.653, 0.0619], ["Se", 0.3312, 0.3215, 0.0007], ["Se", 0.3284, 0.3198, 0.1265], ["W", 0.829, 0.9881, 0.0614], ["Se", 0.4955, 0.653, 0.9988], ["Se", 0.4964, 0.655, 0.1255], ["W", 0.6619, 0.154, 0.0621], ["Se", 0.3295, 0.8202, 0.9978], ["Se", 0.3284, 0.8206, 0.1251], ["W", 0.8286, 0.4871, 0.062], ["Se", 0.4966, 0.1549, 0.9981], ["Se", 0.4947, 0.1523, 0.1262], ["W", 0.9969, 0.8208, 0.0607], ["Se", 0.6619, 0.4862, 0.9982], ["Se", 0.6633, 0.4882, 0.1265], ["W", 0.9931, 0.3185, 0.0627], ["Se", 0.6622, 0.9877, 0.9977], ["Se", 0.6623, 0.9871, 0.1256], ["Ga", 0.204, 0.1873, 0.5434], ["Mg", 0.7126, 0.6042, 0.6163], ["O", 0.4276, 0.8556, 0.5027], ["O", 0.6032, 0.3933, 0.5006], ["O", 0.8662, 0.9837, 0.5957], ["O", 0.5056, 0.9923, 0.8481], ["O", 0.2834, 0.6284, 0.7978], ["Mg", 0.5179, 0.7206, 0.6597], ["O", 0.0393, 0.0707, 0.5118], ["Mg", 0.3978, 0.8956, 0.4246], ["O", 0.8031, 0.7383, 0.5584], ["Mg", 0.8577, 0.9289, 0.6696], ["O", 0.8395, 0.8101, 0.3277], ["O", 0.0829, 0.8396, 0.5181], ["Ga", 0.7095, 0.6917, 0.7283], ["Mg", 0.6096, 0.0751, 0.7311], ["O", 0.9454, 0.8082, 0.8253], ["Mg", 0.9435, 0.2924, 0.676], ["O", 0.1412, 0.4891, 0.4366], ["Mg", 0.1107, 0.8736, 0.8624], ["Mg", 0.5687, 0.1567, 0.3758], ["Mg", 0.041, 0.9601, 0.7739], ["Mg", 0.9252, 0.3414, 0.7996], ["Ga", 0.4112, 0.6483, 0.3589], ["O", 0.8199, 0.0901, 0.3381], ["O", 0.0566, 0.3509, 0.3203], ["Mg", 0.3952, 0.7887, 0.857], ["Mg", 0.9894, 0.9146, 0.5598], ["O", 0.0197, 0.4357, 0.626], ["Mg", 0.9048, 0.1179, 0.5381], ["O", 0.1661, 0.7186, 0.7043], ["O", 0.6993, 0.2942, 0.3268], ["O", 0.3648, 0.1741, 0.5344], ["Ga", 0.4344, 0.2764, 0.4736], ["O", 0.7633, 0.1344, 0.7866], ["O", 0.7124, 0.8631, 0.4064], ["O", 0.5054, 0.4867, 0.5946], ["Mg", 0.7069, 0.6831, 0.2798], ["O", 0.4466, 0.2462, 0.403], ["Mg", 0.5041, 0.4653, 0.7707], ["O", 0.5583, 0.3514, 0.7376], ["Mg", 0.5917, 0.0332, 0.5079], ["O", 0.5562, 0.7166, 0.3155], ["O", 0.3778, 0.4793, 0.3828], ["Mg", 0.0298, 0.9175, 0.3368], ["O", 0.3223, 0.597, 0.6353], ["O", 0.8351, 0.6194, 0.716], ["Ga", 0.4803, 0.4069, 0.3648], ["Mg", 0.579, 0.8022, 0.4611], ["Mg", 0.09, 0.1106, 0.4395], ["O", 0.4172, 0.0399, 0.7373], ["Mg", 0.8883, 0.0806, 0.7564], ["O", 0.7432, 0.2367, 0.6871], ["O", 0.2266, 0.8029, 0.8557], ["Mg", 0.1299, 0.604, 0.3824], ["O", 0.2165, 0.0354, 0.8226], ["O", 0.3192, 0.5384, 0.5158], ["O", 0.9703, 0.1315, 0.6844], ["O", 0.1743, 0.637, 0.5504], ["O", 0.6714, 0.7933, 0.2311], ["O", 0.972, 0.1895, 0.4226], ["O", 0.5181, 0.8684, 0.7077], ["Ga", 0.7237, 0.8487, 0.5586], ["O", 0.9567, 0.5412, 0.3502], ["Mg", 0.166, 0.6365, 0.6359], ["O", 0.2073, 0.3027, 0.8904], ["Mg", 0.8201, 0.5005, 0.4009], ["Mg", 0.7587, 0.8049, 0.8249], ["Mg", 0.8935, 0.3632, 0.3163], ["O", 0.9728, 0.5369, 0.8011], ["Mg", 0.4646, 0.7249, 0.7625], ["O", 0.684, 0.6167, 0.7975], ["O", 0.5742, 0.8063, 0.8248], ["Mg", 0.7253, 0.8955, 0.3313], ["O", 0.811, 0.8831, 0.7501], ["Mg", 0.3509, 0.8773, 0.6918], ["Mg", 0.2633, 0.666, 0.4797], ["O", 0.7784, 0.5647, 0.2639], ["O", 0.3193, 0.3752, 0.7957], ["Mg", 0.8862, 0.4782, 0.603], ["O", 0.4143, 0.8579, 0.2518], ["Mg", 0.7493, 0.6039, 0.501], ["Mg", 0.9698, 0.6462, 0.2884], ["O", 0.2677, 0.26, 0.6889], ["Mg", 0.4148, 0.1995, 0.7037], ["Mg", 0.2786, 0.0842, 0.3715], ["Mg", 0.7197, 0.4125, 0.7005], ["O", 0.8041, 0.9797, 0.8658], ["Mg", 0.7688, 0.0544, 0.4156], ["Mg", 0.7556, 0.3431, 0.5061], ["O", 0.7268, 0.9688, 0.5072], ["Ga", 0.4823, 0.5877, 0.5441], ["Mg", 0.1727, 0.5026, 0.2782], ["O", 0.7132, 0.7437, 0.6593], ["O", 0.4829, 0.3652, 0.2973], ["Mg", 0.3311, 0.4245, 0.6373], ["Ga", 0.6617, 0.4171, 0.2995], ["O", 0.3857, 0.9946, 0.3611], ["O", 0.0453, 0.3741, 0.7401], ["Mg", 0.1289, 0.6042, 0.8523], ["Mg", 0.0183, 0.753, 0.6846], ["Mg", 0.169, 0.2992, 0.7451], ["O", 0.1543, 0.0468, 0.6005], ["Mg", 0.7577, 0.7213, 0.3948], ["Mg", 0.5274, 0.3255, 0.5777], ["O", 0.8255, 0.3519, 0.437], ["Mg", 0.2865, 0.4471, 0.4488], ["O", 0.057, 0.1376, 0.7889], ["Ga", 0.1197, 0.1095, 0.6609], ["O", 0.3242, 0.8702, 0.6174], ["O", 0.999, 0.6757, 0.6172], ["O", 0.3031, 0.6162, 0.8948], ["Mg", 0.3204, 0.029, 0.592], ["Ga", 0.0053, 0.1884, 0.3473], ["Mg", 0.3586, 0.9933, 0.8098], ["O", 0.2681, 0.2737, 0.4689], ["O", 0.006, 0.5047, 0.2526], ["Mg", 0.134, 0.4375, 0.5638], ["O", 0.1934, 0.307, 0.5866], ["Ga", 0.6614, 0.9943, 0.8345], ["O", 0.4593, 0.179, 0.6326], ["O", 0.2672, 0.6578, 0.3269], ["O", 0.6676, 0.5218, 0.3711], ["O", 0.705, 0.4231, 0.6241], ["O", 0.6013, 0.6532, 0.4895], ["O", 0.5976, 0.0564, 0.4315], ["Ga", 0.0408, 0.6814, 0.5482], ["Ga", 0.978, 0.3435, 0.4535], ["O", 0.1153, 0.8289, 0.3031], ["O", 0.5136, 0.6091, 0.7232], ["O", 0.4109, 0.7256, 0.4196], ["Mg", 0.8641, 0.6248, 0.7937], ["O", 0.6558, 0.1898, 0.5521], ["Mg", 0.2676, 0.4706, 0.8442], ["Mg", 0.2936, 0.8489, 0.3086], ["O", 0.0467, 0.9392, 0.6963], ["O", 0.9656, 0.3075, 0.5225], ["Ga", 0.0617, 0.8043, 0.448], ["O", 0.0535, 0.3997, 0.8576], ["O", 0.334, 0.5408, 0.2398], ["O", 0.5467, 0.7584, 0.5812], ["O", 0.8741, 0.5309, 0.531], ["O", 0.1866, 0.7537, 0.4326], ["O", 0.1215, 0.1215, 0.3489], ["Mg", 0.2169, 0.2015, 0.8327], ["O", 0.1114, 0.9584, 0.4122], ["Mg", 0.6402, 0.2069, 0.6244], ["Mg", 0.3765, 0.771, 0.5718], ["O", 0.8754, 0.6792, 0.4387], ["Mg", 0.4807, 0.7302, 0.2479], ["Mg", 0.1275, 0.5731, 0.7502], ["H", 0.7231, 0.8284, 0.2002], ["H", 0.9778, 0.4854, 0.2173], ["H", 0.4433, 0.9287, 0.2268], ["H", 0.3614, 0.4737, 0.241], ["H", 0.0644, 0.3448, 0.8835], ["H", 0.2405, 0.3028, 0.9242], ["H", 0.8927, 0.0592, 0.8655], ["H", 0.3043, 0.6006, 0.9308]]}, "structure_after_r2scan": {"lattice_angstrom": [[11.424, 0.0, 0.0], [-5.712, 9.894, 0.0], [0.0, 0.0, 26.038]], "sites_fractional": [["W", 0.1636, 0.6143, 0.0612], ["Se", 0.83, 0.2809, 0.9969], ["Se", 0.8296, 0.2809, 0.1254], ["W", 0.3301, 0.9478, 0.0613], ["Se", 0.997, 0.6137, 0.9967], ["Se", 0.9969, 0.6151, 0.1248], ["W", 0.1623, 0.1134, 0.0617], ["Se", 0.8296, 0.7806, 0.9968], ["Se", 0.8321, 0.7812, 0.1249], ["W", 0.3291, 0.4473, 0.0623], ["Se", 0.9964, 0.1139, 0.997], ["Se", 0.9956, 0.1136, 0.1257], ["W", 0.4962, 0.7811, 0.0616], ["Se", 0.1624, 0.4468, 0.9977], ["Se", 0.1617, 0.447, 0.1259], ["W", 0.4982, 0.2811, 0.0622], ["Se", 0.1639, 0.9487, 0.9966], ["Se", 0.1631, 0.9469, 0.1255], ["W", 0.6647, 0.6136, 0.0618], ["Se", 0.3316, 0.2808, 0.9992], ["Se", 0.3296, 0.2803, 0.1262], ["W", 0.8297, 0.9476, 0.061], ["Se", 0.4979, 0.6136, 0.9987], ["Se", 0.4974, 0.614, 0.1256], ["W", 0.6628, 0.1148, 0.0609], ["Se", 0.3303, 0.782, 0.9972], ["Se", 0.3291, 0.7805, 0.1257], ["W", 0.8298, 0.4475, 0.0612], ["Se", 0.4964, 0.1149, 0.997], ["Se", 0.4967, 0.1135, 0.1259], ["W", 0.9975, 0.7815, 0.0606], ["Se", 0.6632, 0.4469, 0.9973], ["Se", 0.6647, 0.4478, 0.1264], ["W", 0.996, 0.2802, 0.0614], ["Se", 0.6621, 0.9471, 0.9968], ["Se", 0.663, 0.9494, 0.1247], ["Ga", 0.2037, 0.1965, 0.543], ["Mg", 0.7116, 0.6139, 0.6163], ["O", 0.4281, 0.867, 0.5026], ["O", 0.6034, 0.4053, 0.4997], ["O", 0.865, 0.9927, 0.5962], ["O", 0.4943, 0.9944, 0.8491], ["O", 0.2713, 0.6351, 0.8023], ["Mg", 0.5149, 0.7271, 0.6606], ["O", 0.0384, 0.0798, 0.5116], ["Mg", 0.3981, 0.9079, 0.4245], ["O", 0.8032, 0.7485, 0.5588], ["Mg", 0.8567, 0.9355, 0.6699], ["O", 0.8395, 0.8199, 0.3263], ["O", 0.0835, 0.8502, 0.5182], ["Ga", 0.7065, 0.6993, 0.7296], ["Mg", 0.6112, 0.0797, 0.7279], ["O", 0.9462, 0.8146, 0.8264], ["Mg", 0.9431, 0.3003, 0.6763], ["O", 0.1428, 0.5007, 0.4354], ["Mg", 0.114, 0.8749, 0.8626], ["Mg", 0.5693, 0.1678, 0.375], ["Mg", 0.0324, 0.9609, 0.7737], ["Mg", 0.9167, 0.3415, 0.8005], ["Ga", 0.4131, 0.6606, 0.3587], ["O", 0.8206, 0.101, 0.3367], ["O", 0.0577, 0.3612, 0.3187], ["Mg", 0.3772, 0.7874, 0.8607], ["Mg", 0.9893, 0.9242, 0.5596], ["O", 0.0184, 0.443, 0.6261], ["Mg", 0.9053, 0.128, 0.5384], ["O", 0.1637, 0.7248, 0.706], ["O", 0.6993, 0.3027, 0.325], ["O", 0.3648, 0.1838, 0.5332], ["Ga", 0.4344, 0.2881, 0.4729], ["O", 0.7562, 0.1364, 0.787], ["O", 0.7146, 0.8747, 0.4062], ["O", 0.5051, 0.4963, 0.5942], ["Mg", 0.7069, 0.6931, 0.2781], ["O", 0.4475, 0.2577, 0.4023], ["Mg", 0.5011, 0.4721, 0.772], ["O", 0.5576, 0.3593, 0.7387], ["Mg", 0.5932, 0.0451, 0.5075], ["O", 0.5577, 0.7286, 0.3148], ["O", 0.3797, 0.4916, 0.3823], ["Mg", 0.0303, 0.9276, 0.3354], ["O", 0.3209, 0.6041, 0.6361], ["O", 0.8339, 0.6285, 0.7175], ["Ga", 0.4806, 0.4177, 0.364], ["Mg", 0.5805, 0.8141, 0.4608], ["Mg", 0.0903, 0.1213, 0.4396], ["O", 0.4235, 0.0558, 0.7343], ["Mg", 0.8869, 0.0874, 0.7572], ["O", 0.7435, 0.2439, 0.6867], ["O", 0.2002, 0.7774, 0.8779], ["Mg", 0.1315, 0.6163, 0.3816], ["O", 0.223, 0.0399, 0.8246], ["O", 0.3193, 0.5484, 0.5153], ["O", 0.9695, 0.139, 0.6852], ["O", 0.1748, 0.647, 0.5504], ["O", 0.6656, 0.7948, 0.2274], ["O", 0.9744, 0.2007, 0.421], ["O", 0.5135, 0.8737, 0.7091], ["Ga", 0.7225, 0.8582, 0.5584], ["O", 0.9574, 0.5513, 0.3495], ["Mg", 0.1652, 0.6432, 0.6366], ["O", 0.1968, 0.2985, 0.8923], ["Mg", 0.8231, 0.513, 0.4009], ["Mg", 0.7539, 0.8112, 0.8263], ["Mg", 0.8939, 0.3729, 0.3156], ["O", 0.9607, 0.5351, 0.8028], ["Mg", 0.4547, 0.7284, 0.7642], ["O", 0.6808, 0.6238, 0.7991], ["O", 0.5681, 0.8113, 0.8246], ["Mg", 0.7271, 0.9065, 0.3317], ["O", 0.8112, 0.8902, 0.7517], ["Mg", 0.3478, 0.8852, 0.6922], ["Mg", 0.2638, 0.677, 0.4794], ["O", 0.7789, 0.5749, 0.2626], ["O", 0.3157, 0.3789, 0.7976], ["Mg", 0.8859, 0.4867, 0.6024], ["O", 0.4238, 0.88, 0.2525], ["Mg", 0.7504, 0.6158, 0.5009], ["Mg", 0.9702, 0.6558, 0.2877], ["O", 0.2665, 0.2679, 0.6891], ["Mg", 0.4167, 0.2132, 0.701], ["Mg", 0.2791, 0.0966, 0.3707], ["Mg", 0.72, 0.4228, 0.7012], ["O", 0.7936, 0.984, 0.8679], ["Mg", 0.7705, 0.067, 0.4148], ["Mg", 0.7564, 0.3553, 0.5048], ["O", 0.7269, 0.9794, 0.5073], ["Ga", 0.4821, 0.5984, 0.5439], ["Mg", 0.1737, 0.5145, 0.2773], ["O", 0.7102, 0.7507, 0.6605], ["O", 0.4843, 0.3766, 0.2964], ["Mg", 0.3295, 0.4322, 0.6366], ["Ga", 0.6637, 0.4293, 0.2999], ["O", 0.3858, 0.0062, 0.3606], ["O", 0.0414, 0.3782, 0.742], ["Mg", 0.1056, 0.5944, 0.8566], ["Mg", 0.0164, 0.7598, 0.6849], ["Mg", 0.167, 0.3041, 0.7459], ["O", 0.1543, 0.0562, 0.6002], ["Mg", 0.759, 0.7319, 0.3939], ["Mg", 0.5279, 0.3362, 0.5763], ["O", 0.8274, 0.3628, 0.436], ["Mg", 0.2872, 0.4581, 0.4482], ["O", 0.0556, 0.1403, 0.7893], ["Ga", 0.1183, 0.1176, 0.6605], ["O", 0.3232, 0.8798, 0.6181], ["O", 0.9997, 0.6837, 0.6177], ["O", 0.3316, 0.6172, 0.8973], ["Mg", 0.3203, 0.0382, 0.5914], ["Ga", 0.0068, 0.1988, 0.3461], ["Mg", 0.3869, 0.0431, 0.8067], ["O", 0.2679, 0.2846, 0.4681], ["O", 0.009, 0.5175, 0.2515], ["Mg", 0.1339, 0.4466, 0.5631], ["O", 0.1923, 0.3155, 0.5863], ["Ga", 0.651, 0.9955, 0.8343], ["O", 0.4602, 0.1903, 0.6309], ["O", 0.2696, 0.6701, 0.3257], ["O", 0.6691, 0.5314, 0.37], ["O", 0.7052, 0.4333, 0.6247], ["O", 0.6026, 0.6656, 0.4898], ["O", 0.5987, 0.0677, 0.4309], ["Ga", 0.0416, 0.6919, 0.5483], ["Ga", 0.98, 0.3544, 0.4525], ["O", 0.1154, 0.8387, 0.3014], ["O", 0.5099, 0.6162, 0.7251], ["O", 0.4128, 0.7389, 0.419], ["Mg", 0.8589, 0.6303, 0.7952], ["O", 0.6588, 0.203, 0.5514], ["Mg", 0.2632, 0.4735, 0.8463], ["Mg", 0.295, 0.8621, 0.3079], ["O", 0.0449, 0.9461, 0.696], ["O", 0.9682, 0.3172, 0.5213], ["Ga", 0.063, 0.8166, 0.4479], ["O", 0.0465, 0.3978, 0.8599], ["O", 0.3335, 0.5593, 0.2358], ["O", 0.5459, 0.7676, 0.5818], ["O", 0.8745, 0.5416, 0.5306], ["O", 0.1874, 0.7653, 0.4319], ["O", 0.1227, 0.1314, 0.3458], ["Mg", 0.2121, 0.2024, 0.8339], ["O", 0.1112, 0.9699, 0.4114], ["Mg", 0.6418, 0.2197, 0.6237], ["Mg", 0.3765, 0.7825, 0.5718], ["O", 0.8766, 0.6909, 0.4381], ["Mg", 0.4808, 0.7457, 0.2488], ["Mg", 0.1199, 0.5781, 0.7526], ["H", 0.7216, 0.8424, 0.1988], ["H", 0.9827, 0.5031, 0.216], ["H", 0.4723, 0.9649, 0.2349], ["H", 0.3623, 0.493, 0.2362], ["H", 0.059, 0.3414, 0.8847], ["H", 0.2376, 0.3042, 0.925], ["H", 0.8819, 0.0632, 0.871], ["H", 0.3676, 0.6081, 0.9293]]}, "definitions": "The barrier for holes is the channel's valence edge less the insulator's, and that for electrons is the insulator's conduction edge less the channel's. By our own rule, the glass's valence edge passes over one filled level for every 20 anions, which in oxides usually puts it 0.2 to 0.7 eV under the highest, and with nitrogen can put it further. Its conduction edge passes over up to as many empty levels that are spread over fewer than ten atoms.", "run_times": ["r²SCAN and HSE06 on the channel in our DFT code, 2 runs (3 to 12 atoms): 24 to 45 s each on 16 vCPUs (AMD EPYC, Intel Xeon).", "melt, quench and vibrations of the glass with PET-MAD, 6 runs (126 atoms): 2,726 to 3,379 s each on 4 vCPUs (AMD EPYC).", "r²SCAN relaxation of the glass in our DFT code, 6 runs (126 atoms): 96 to 227 s each on 16 vCPUs (AMD EPYC).", "levels of the glass in our DFT code, once with HSE06 and twice with dielectric-dependent PBE0, 6 runs (126 atoms): 321 to 551 s each on 16 vCPUs (AMD EPYC).", "melt and quench of the film with PET-MAD, 16 runs (159 atoms): 1,903 to 3,832 s each on 4 vCPUs (AMD EPYC).", "relaxation of the sheet on the film with PET-MAD and D3, 16 runs (195 atoms): 452 to 760 s each on 4 vCPUs (AMD EPYC).", "r²SCAN+rVV10 relaxation of the stack in our DFT code, 16 runs (195 atoms): 82 to 324 s each on 16 vCPUs (AMD EPYC, Intel Xeon)."]}